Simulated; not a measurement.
{"formula": "CdZrI6", "space_group": "P-31m", "property": "orbital make-up of the electronic states", "method": {"name": "r²SCAN+rVV10, with Löwdin's projections of the states", "program": "our DFT code", "known_error": "In our tests on 61 crystals, our DFT code and VASP agreed within 0.05 eV on a centre and 1 point on a share nine times in ten, but another choice of orbitals often changes a share by 10 to 60% of itself, and typically moves a centre by 0.1 eV, or by 0.3 for an early metal's d and 0.7 for a metal's p."}, "notes": ["Our DFT code projects the states on free atoms' orbitals, made orthogonal by Löwdin's method, and our own script averages over energy, so counts and shares are approximate.", "A shell's centre is the mean energy of the middle 80% of its filled states, over all its element's atoms, and its marks are the means around their 10% and 90% points. Its count includes its share of the bonds, so a formally empty shell has one too.", "In our tests against measurement (in arXiv:1505.05245 and arXiv:2007.11150), r²SCAN put the d states of Zn and Cd 1.6 to 3.2 eV too high.", "Energies are from the valence-band top, and states are counted down to −17 eV. A shell may have gaps between its marks, so its centre is a mean and needn't be a level. Weight in a distant band can pull a mark far out, and the centre too.", "The shares of the highest filled and the lowest empty state are means over any states that are degenerate with them. Those within 0.3 eV can differ, since a flatter band nearby can outweigh that state.", "The rest of the states lies in shells that aren't named, such as most elements' outer s, or in no orbital, as between the atoms. Most metals' empty p shells aren't projected on, so their neighbours' counts and shares take in part of that weight.", "These states are calculated without spin–orbit coupling, which would split I 5p.", "The remaining notes are on the crystal's structure and ground state.", "The gap of a halide in r²SCAN+rVV10 is typically 25 to 35% too narrow, by our tests.", "With spin–orbit coupling a gap in r²SCAN+rVV10 is usually too narrow, so it needn't be nearer the real one than the gap without."], "values": {"filled_shells": {"Cd 4d": {"electrons_per_atom": 10.0, "centre_eV": -8.09, "lower_mark_eV": -8.2, "upper_mark_eV": -8.0}, "Zr 4d": {"electrons_per_atom": 2.7, "centre_eV": null, "lower_mark_eV": null, "upper_mark_eV": -1.3}, "I 5p": {"electrons_per_atom": 5.3, "centre_eV": -1.66, "lower_mark_eV": -3.3, "upper_mark_eV": -0.4}}, "shares_within_0.3_eV_of_the_valence_band_top_percent": {"I 5p": 99, "the rest": 1}, "shares_within_0.3_eV_of_the_conduction_band_bottom_percent": {"Zr 4d": 78, "I 5p": 17, "the rest": 4}, "shares_of_the_highest_filled_state_percent": {"I 5p": 100}, "shares_of_the_lowest_empty_state_percent": {"Zr 4d": 84, "I 5p": 8, "Cd 4d": 1, "the rest": 7}}, "structure": {"cell": {"a": 7.218, "c": 6.997}, "sites": [["Cd", "1a", 0, 0, 0], ["Zr", "1b", 0, 0, 0.5], ["I", "6k", 0.325, 0, 0.2616]], "relaxed_in": "r²SCAN+rVV10", "starting_structure": "a calculated one from the Alexandria database"}, "ground_state": {"method": "r²SCAN+rVV10", "program": "our DFT code", "energy_above_hull_meV_per_atom": 34, "magnetic_order": "none"}, "notes_on_the_results": {"notes": ["Part of Zr 4d lies far down, among the s bands, which pull its lower mark down to −7.9 eV, and can pull its centre too, which comes out at −2.58 eV, so neither is given as a value.", "The remaining notes are on the crystal's structure and ground state.", "The crystal's relaxation began in space group C2/m with 8 atoms in the primitive cell, and ended within 0.03 Å of the higher symmetry of space group P-31m."]}, "run_times": {"this_property": ["Our DFT code, r²SCAN+rVV10 single point with density of states (8 atoms, 4×4×4 k-mesh, 648-point k-mesh for the density of states): 35 s on 16 vCPUs (Intel Xeon)."]}}